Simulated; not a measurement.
{"formula": "GaBF4", "space_group": "Pnma", "property": "band gap under pressure", "method": {"name": "r²SCAN, from cells of slightly less and more volume with the shape and atoms relaxed, at 0 K", "program": "dft", "known_error": "In our tests of r²SCAN on nine mostly stiff crystals without moments, the gap's dE/d ln V was on average 1.0 eV from the measured one and its dE/dP 7 meV per GPa, though a soft crystal's error per GPa can be many times that."}, "notes": ["The remaining notes are on the crystal's structure and ground state.", "The gap of a halide in r²SCAN is typically 25 to 35% too narrow, by our tests."], "caution": "Some of these results are doubtful; see the notes after them.", "structure": {"cell": {"a": 8.698, "b": 5.434, "c": 7.098}, "sites": [["Ga", "4c", 0.1929, 0.25, 0.1842], ["B", "4c", 0.076, 0.25, 0.6778], ["F", "4c", 0.1923, 0.25, 0.5396], ["F", "4c", 0.4312, 0.25, 0.9039], ["F", "8d", 0.0943, 0.0388, 0.791]], "relaxed_in": "r²SCAN", "starting_structure": "a calculated one from the Alexandria database"}, "values": {"gap_slope_with_pressure_meV_per_GPa": -74.1, "gap_slope_with_log_volume_eV": 0.88, "least_direct_gap_slope_with_log_volume_eV": -0.01, "hydrostatic_bulk_modulus_GPa": 11.9}, "ground_state": {"method": "r²SCAN", "program": "dft", "energy_above_hull_meV_per_atom": 11, "band_gap_eV": 5.36, "magnetic_order": "none"}, "notes_on_the_results": {"notes": ["With 2% less and more volume (steps of 0.02 in ln V), and the shape and atoms relaxed, the pressure changes by +0.27 and −0.21 GPa, which is a bulk modulus of 11.9 GPa. Each 1% of volume changes a by 0.41%, b by 0.10% and c by 0.49%.", "The r²SCAN gap changes by −19 meV when squeezed and by +16 meV when stretched, so dE/d ln V is 0.88 eV and dE/dP is −74.1 meV per GPa.", "The least direct gap changes by 0 meV when squeezed and by −1 meV when stretched, so its dE/d ln V is −0.01 eV and its dE/dP is 1.1 meV per GPa.", "A slope of under 1 eV in the volume is within the method's error, so even its sign is unsure."]}, "run_times": {"this_property": ["r²SCAN relaxation in a fixed cell, 8 runs (24 atoms, 120 k-points): from 12 s (1 step) to 47 s (6 steps) on 16 vCPUs, summing to 2.9 min.", "r²SCAN single point with band energies, 3 runs (24 atoms, 36 k-points, bands at 46 k-points): 9 to 11 s each on 16 vCPUs (AMD EPYC), summing to 29 s.", "Together these used 53 vCPU-minutes."]}}